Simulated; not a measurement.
{"formula": "MgZr3N4", "space_group": "I4/mmm", "property": "Bader charges", "method": {"name": "r²SCAN, with Bader's analysis of the density", "program": "our DFT code", "known_error": "In our tests on over 100 crystals, our DFT code's and VASP's mean charges of an element differed by 0.01 e in the median, and by about 0.3 e at most, in perchlorates, where our DFT code's match a calculation with all the electrons."}, "notes": ["A Bader charge is not an oxidation state: in a salt it's usually smaller, and in an alloy it also counts how the atoms share the space.", "Our own script averages the atoms' charges, and gives any maximum of the density on a bond between two like atoms of a non-metal or metalloid to those atoms.", "Electrons between the atoms, as in an electride, count as an atom's unless the density has a maximum there."], "caution": "The crystal's structure or ground state is in some doubt; see the notes after the results.", "values": {"mean_charges_e": {"Mg": 1.72, "Zr": 2.1, "N": -2.0}, "mean_basin_volumes_Å3": {"Mg": 4.7, "Zr": 11.2, "N": 13.8}}, "structure": {"cell": {"a": 4.53, "c": 9.102}, "sites": [["Mg", "2a", 0, 0, 0], ["Zr", "2b", 0, 0, 0.5], ["Zr", "4d", 0, 0.5, 0.25], ["N", "4c", 0, 0.5, 0], ["N", "4e", 0, 0, 0.2465]], "relaxed_in": "r²SCAN", "starting_structure": "a calculated one from the Alexandria database"}, "ground_state": {"method": "r²SCAN", "program": "our DFT code", "energy_above_hull_meV_per_atom": 14, "magnetic_order": "none"}, "notes_on_the_results": {"notes": ["The remaining notes are on the crystal's structure and ground state.", "The crystal lies 14 meV per atom above another structure of this formula, one from our own calculations in space group Pm-3m."]}, "run_times": {"this_property": ["Our DFT code, r²SCAN single point with Bader charges (8 atoms, 972 k-points): 11 s on 4 vCPUs (AMD EPYC)."]}}